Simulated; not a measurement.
{"formula": "LiTaIrAl", "space_group": "F-43m", "property": "spin–orbit splittings at the band edges", "method": {"name": "r²SCAN with spin–orbit coupling", "program": "dft", "known_error": "In our tests on 11 semiconductors with no atom heavier than tellurium, r²SCAN's split-off energies were typically 5% under the measured ones (in Carrier and Wei, arXiv:cond-mat/0403409), while its gaps are usually too narrow, and its spin splittings have had only one test against measurement (Sakano et al., arXiv:1205.3005)."}, "notes": ["The bands, and so the gap, were made self-consistent with spin–orbit coupling, with no atom moved.", "The remaining notes are on the crystal's structure and ground state.", "In an intermetallic compound, boride, carbide or silicide of a transition metal, the gap in r²SCAN can be too wide as well as too narrow."], "values": {"r²SCAN_gap_without_the_coupling_eV": 0.67, "r²SCAN_gap_with_the_coupling_eV": 0.59, "valence_top_at": "W", "conduction_bottom_at": "X", "valence_spin_splitting_meV": 220, "conduction_spin_splitting_meV": 0, "conduction_spin_splitting_coefficient_α_eV_Å": 0.19}, "structure": {"cell": {"a": 6.128}, "sites": [["Li", "4a", 0, 0, 0], ["Ta", "4c", 0.25, 0.25, 0.25], ["Ir", "4b", 0.5, 0.5, 0.5], ["Al", "4d", 0.75, 0.75, 0.75]], "relaxed_in": "r²SCAN", "starting_structure": "a calculated one from the Open Quantum Materials Database"}, "ground_state": {"method": "r²SCAN", "program": "dft", "energy_above_hull_meV_per_atom": 0, "magnetic_order": "none"}, "notes_on_the_results": {"notes": ["Without the coupling, neither edge is a threefold level that lies clear of the other bands, so no split-off energy is given.", "Spins at the valence edge: the band's two branches lie 218 meV apart. The edge is a valley away from the k-points at which time reversal makes them meet, so it has no linear coefficient. Of such points the band comes nearest to the edge at L, 271 meV lower, near which its branches part by 2αk, with α of 0.31 eV Å along [1 1 1] and next to nothing across it.", "Spins at the conduction edge: the band's two branches lie within 1 meV of each other. Near X they part by 2αk, with a linear coefficient α of 0.19 eV Å across [1 0 0] and next to nothing along it. The spins turn the opposite way to k as k goes round the point, in Dresselhaus's pattern. Their component along any one axis makes up at most 50% of their squared length, with each direction of k weighted by its splitting squared. The points that are equivalent to it, or nearly, have other axes, and over them all the share is 33%. Rashba's pattern makes up 0% of the spins' squared length, with the same weights."]}, "run_times": {"this_property": ["r²SCAN+SOC single point with band energies (4 atoms, 6×6×6 k-mesh, with a search for the band edges over many further k-points): 8 s on 4 vCPUs (Intel Xeon)."]}}